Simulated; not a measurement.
{"formula": "Cu2Ge", "space_group": "P4/nmm", "property": "relaxed structure and formation energy", "method": {"name": "r²SCAN", "program": "dft", "known_error": "On alloys and other crystals with few anions or none in our tests, it missed measured formation enthalpies by 0.05 eV per atom and volumes by 1.5% on average. Its competing phases and elements may have used any of our builds. Put on one zero, their energies agreed within 0.13 meV per atom in nine of ten, but about one magnetic run in fifty ended in another state."}, "notes": ["A learned potential took the relaxation's first steps, and DFT finished it. No distortion of lower symmetry was looked for, except any that an order of spins or orbitals brings, so the crystal may be unstable against one.", "The hull is built from a list of measured and predicted phases of these elements, in the same method. Most of those were relaxed by a learned potential and then loosely by DFT, which in a few left the potential's cell as it was.", "In our tests the cohesive energies of 22 transition metals missed by 0.4 eV per atom on average, and a compound carries its elements' errors in proportion.", "The states at the Fermi level are averaged over about 0.1 eV.", "A label such as Cu1 counts that element's sites, in the structure's order.", "The formation energy is relative to fcc Cu and diamond Ge.", "Our list of phases has no other structure of this formula, so none was compared."], "values": {"formation_energy_eV_per_atom": 0.081, "energy_above_hull_meV_per_atom": 81, "cohesive_energy_eV_per_atom": 3.81, "band_gap_eV": 0.0, "states_at_fermi_level_per_eV_per_atom": 0.34, "unenhanced_sommerfeld_coefficient_mJ_per_K2_per_mol_of_atoms": 0.8, "density_g_per_cm3": 8.15, "volume_Å3_per_atom": 13.57, "magnetic_order": "none", "dimensions_of_bonding": 3, "is_polar": false, "nearest_neighbours_Å": {"Cu–Ge": 2.42, "Cu–Cu": 2.56}, "neighbours": {"Cu1": "8 Cu (4 at 2.56 and 4 at 2.62 Å) and 4 Ge at 2.56 Å [cuboctahedron]", "Cu2": "5 Ge (1 at 2.42 and 4 at 2.62 Å) and 4 Cu at 2.56 Å", "Ge": "9 Cu (1 at 2.42, 4 at 2.56 and 4 at 2.62 Å)"}, "shortest_distances_of_other_pairs_Å": {"Ge–Ge": 3.56}, "lowest_mixture_of_other_formulas": [{"formula": "Cu", "share_of_atoms": 0.667}, {"formula": "Ge", "share_of_atoms": 0.333}], "energy_above_that_mixture_meV_per_atom": 81}, "structure": {"origin_choice": 2, "cell": {"a": 3.699, "c": 5.949}, "sites": [["Cu", "2a", 0.75, 0.25, 0], ["Cu", "2c", 0.25, 0.25, 0.2967], ["Ge", "2c", 0.25, 0.25, 0.7033]], "relaxed_in": "r²SCAN", "before_relaxation": {"source": "a calculated one from the Alexandria database", "space_group": "P4/nmm", "origin_choice": 2, "cell": {"a": 3.737, "c": 6.054}, "sites": [["Cu", "2a", 0.75, 0.25, 0], ["Cu", "2c", 0.25, 0.25, 0.295], ["Ge", "2c", 0.25, 0.25, 0.6994]]}}, "notes_on_the_results": {"notes": ["The relaxed crystal is itself among the listed phases, one from Alexandria.", "No lower state came from starting with parallel spins."]}, "run_times": {"relaxation_and_ground_state": ["The learned potential PET-MAD, first guess at the structure, which DFT may not use (6 atoms): 10 s on 4 vCPUs (AMD EPYC).", "r²SCAN single point, 5 runs (6 atoms): from 6 s (108 k-points, spin-polarised) to 11 s (1,210 k-points) on 4 vCPUs (AMD EPYC), summing to 42 s.", "r²SCAN relaxation (6 atoms, 490 k-points, 6 steps): 13 s on 4 vCPUs (AMD EPYC).", "r²SCAN relaxation (6 atoms, 1,210 k-points, 4 steps): 8 s on 16 vCPUs (AMD EPYC).", "r²SCAN single point with band energies (6 atoms, 576 k-points, bands at 260 k-points): 12 s on 4 vCPUs (AMD EPYC).", "Together these used 7.3 vCPU-minutes."]}}